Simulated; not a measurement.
{"formula": "CoCl2", "space_group": "R-3m", "property": "the paramagnet's gap, local moments and mass enhancement, from its d electrons' repulsion", "method": {"name": "DFT+DMFT, starting from the crystal as relaxed in r²SCAN+U+rVV10 (U = 2.3 eV on Co)", "program": "w2dynamics 1.1.5; Quantum ESPRESSO 7.5; TRIQS 4.0.2", "settings": {"double_counting": "following", "kelvin": 600, "anion_u": true}, "run_in": "r²SCAN+DMFT at 600 K", "by_quantity": ["band gap: r²SCAN+DMFT at 600 K, paramagnetic"], "in_general": "Dynamical mean-field theory solves open d shells' density–density repulsion by quantum Monte Carlo, without magnetic order, spin–orbit coupling or correlations between atoms. It starts from DFT, with a fixed U lowering anions' p levels. U is from linear response (±0.5 eV), and J 70% of the atom's. Gaps are mostly within 1 eV of measurement (Fe₂O₃'s is nearly doubled), γ within about threefold. Some Mott insulators stay metallic. Its bands are r²SCAN's, or PBEsol's if that loop fails, lets a d count run away or loses a high spin. In our tests, whose pseudopotentials kept their model core charges, its gaps on r²SCAN's and PBEsol's bands differed by up to about 0.8 eV, either way. On r²SCAN's bands with those pseudopotentials, over a third of the high-spin oxides of Mn, Fe and Co didn't settle, and so got no values. On PBEsol's, the fluoride MnF₂'s gap is 2 to 4 eV too narrow. Quantum ESPRESSO gives the bands and U. TRIQS gives the orbitals and lattice sums, and w2dynamics the Monte Carlo, which TRIQS repeats. Our own scripts run the loop, fit the self-energy, and derive gaps, masses and γ.", "caveats": ["A broad band may give none, though it holds many states. The gap is found from a self-energy that is continued from imaginary frequencies, so gaps that differ by under about 0.4 eV may differ only by noise.", "Hund's coupling, the double counting and the use of a U on anions were chosen here to suit measured gaps, masses and heat capacities, perhaps including this crystal's."]}, "values": {"paramagnet's_state_by_DMFT_(insulator_semimetal_bad_metal_damped_metal_or_Fermi_liquid)": "insulator", "paramagnet's_gap_by_DMFT_in_eV": 4.4, "magnetic_ions'_share_of_the_states_at_the_poorer_edge_of_the_gap_by_DMFT_taken_as_0_if_there_is_no_gap_or_a_wide_band_sets_it_in_%": 69, "mass_enhancement_by_DMFT": null, "electronic_heat_capacity_coefficient_γ_by_DMFT_per_formula_unit_in_mJ/(mol_K²)": null, "paramagnet's_largest_lasting_local_moment_along_one_axis_by_DMFT_in_μB": 2.9, "largest_instantaneous_local_moment_along_one_axis_by_DMFT_in_μB": 2.9}, "structure": {"cell": {"a": 3.555, "c": 17.177}, "sites": [["Co", "3a", 0, 0, 0], ["Cl", "6c", 0, 0, 0.2559]], "relaxed_in": "r²SCAN+U+rVV10 (U = 2.3 eV on Co)", "starting_structure": "a measured one from the Crystallography Open Database"}, "notes_on_the_results": {"notes": ["DFT+DMFT of the paramagnet at 600 K, by w2dynamics and TRIQS on Quantum ESPRESSO's r²SCAN bands without spin (with a GGA's pseudopotentials, remade without their model core charges). The p levels are lowered by a fixed U, from linear response in other compounds: 4 eV on Cl. The d shells have U from linear response in PBEsol and J at 70% of the free atom's: 7.6 and 0.88 eV for Co.", "The paramagnet is an insulator, with a gap of 4.4 eV, where the bands have none. In their nearest 0.5 eV, the main bodies of states are 69% Co d on the filled side and 98% Co d on the empty one.", "Co's d shell holds 7.11 electrons with its share of the bonds (7.55 in the bands), and that number fluctuates by ±0.33. Electrons in each orbital, lowest level first (x lies along a, and z at right angles to a and b): t₂g 1.78 × 2; t₂g (dz²) 1.45; eg 1.05 × 2.", "Co's moment is 2.90 μB at any instant, as a root mean square along one axis, and 2.88 μB of that lasts rather than being screened. Its d states peak at about −2.5, +2.3 and +3.6 eV from the middle of the gap. Peaks that lie over 1 eV away are rough, and may merge. A broad band may give none, though it holds many states. The gap is found from a self-energy that is continued from imaginary frequencies, so gaps that differ by under about 0.4 eV may differ only by noise."]}, "run_times": {"this_calculation": ["Quantum ESPRESSO, DFPT@PBEsol linear-response Hubbard U with its ground state (3 atoms, 1 perturbed atom, coarse k- and q-meshes): 1.9 min on 16 vCPUs (AMD EPYC)."]}}